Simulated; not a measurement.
{"formula": "Sr2ZnReO6", "space_group": "I4/m", "property": "Bader charges", "method": {"name": "r²SCAN, with Bader's analysis of the density", "program": "our DFT code", "known_error": "In our tests on over 100 crystals, our DFT code's and VASP's mean charges of an element differed by 0.01 e in the median, and by about 0.3 e at most, in perchlorates, where our DFT code's match a calculation with all the electrons."}, "notes": ["A Bader charge is not an oxidation state: in a salt it's usually smaller, and in an alloy it also counts how the atoms share the space.", "Our own script averages the atoms' charges, and gives any maximum of the density on a bond between two like atoms of a non-metal or metalloid to those atoms.", "Electrons between the atoms, as in an electride, count as an atom's unless the density has a maximum there.", "The values leave out spin–orbit coupling.", "The remaining notes are on the crystal's structure and ground state.", "Without a U, r²SCAN can turn an insulating oxide or halide with moments into a metal.", "The magnetic orders were compared without spin–orbit coupling, which is strong on Re, and can change which is lowest.", "r²SCAN can give a metal moments that are too large, or that the real one lacks, and can choose the wrong order."], "caution": "The crystal's structure or ground state is in some doubt; see the notes after the results.", "values": {"mean_charges_e": {"Sr": 1.64, "Zn": 1.42, "Re": 2.81, "O": -1.25}, "mean_basin_volumes_Å3": {"Sr": 15.8, "Zn": 8.2, "Re": 9.1, "O": 12.5}}, "structure": {"cell": {"a": 5.538, "c": 8.071}, "sites": [["Sr", "4d", 0, 0.5, 0.25], ["Zn", "2a", 0, 0, 0], ["Re", "2b", 0, 0, 0.5], ["O", "4e", 0, 0, 0.2596], ["O", "8h", 0.219, 0.3023, 0]], "relaxed_in": "r²SCAN", "starting_structure": "a measured one from the Crystallography Open Database"}, "ground_state": {"method": "r²SCAN", "program": "our DFT code", "energy_above_hull_meV_per_atom": 19, "magnetic_order": "ferromagnetic"}, "notes_on_the_results": {"notes": ["The remaining notes are on the crystal's structure and ground state.", "A distortion to a lower symmetry strains the crystal by up to 0.4% and shifts atoms by up to 0.01 Å, which is averaged out in the structure that is given."]}, "run_times": {"this_property": ["Our DFT code, r²SCAN single point with Bader charges (10 atoms, 9×9×9 k-mesh, spin-polarised): 35 s on 16 vCPUs (AMD EPYC)."]}}